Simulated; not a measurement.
{"formula": "Ga2TaSbO8", "space_group": "Cmmm", "property": "band gap under pressure", "method": {"name": "r²SCAN, from cells of slightly less and more volume with the shape and atoms relaxed, at 0 K", "program": "dft", "known_error": "In our tests of r²SCAN on nine mostly stiff crystals without moments, the gap's dE/d ln V was on average 1.0 eV from the measured one and its dE/dP 7 meV per GPa, though a soft crystal's error per GPa can be many times that."}, "notes": ["The slopes leave out spin–orbit coupling, which can change them.", "The remaining notes are on the crystal's structure and ground state.", "The gap in r²SCAN is typically 20 to 30% too narrow, by our tests."], "values": {"gap_slope_with_pressure_meV_per_GPa": 19.1, "gap_slope_with_log_volume_eV": -4.0, "least_direct_gap_slope_with_log_volume_eV": -5.4, "hydrostatic_bulk_modulus_GPa": 209}, "structure": {"cell": {"a": 6.42, "b": 6.611, "c": 6.118}, "sites": [["Ga", "4k", 0, 0, 0.2489], ["Ta", "2b", 0.5, 0, 0], ["Sb", "2c", 0.5, 0, 0.5], ["O", "4g", 0.1947, 0, 0], ["O", "4h", 0.195, 0, 0.5], ["O", "8n", 0, 0.3047, 0.2494]], "relaxed_in": "r²SCAN", "starting_structure": "a calculated one from the Alexandria database"}, "ground_state": {"method": "r²SCAN", "program": "dft", "energy_above_hull_meV_per_atom": 43, "band_gap_eV": 2.35, "band_gap_with_spin_orbit_eV": 2.35, "magnetic_order": "none"}, "notes_on_the_results": {"notes": ["With 2% less and more volume (steps of 0.02 in ln V), and the shape and atoms relaxed, the pressure changes by +4.44 and −3.92 GPa, which is a bulk modulus of 209 GPa. Each 1% of volume changes a by 0.30%, b by 0.55% and c by 0.14%.", "The r²SCAN gap changes by +80 meV when squeezed and by −80 meV when stretched, so dE/d ln V is −4.00 eV and dE/dP is 19.1 meV per GPa.", "The least direct gap changes by +105 meV when squeezed and by −111 meV when stretched, so its dE/d ln V is −5.40 eV and its dE/dP is 25.8 meV per GPa."]}, "run_times": {"this_property": ["r²SCAN relaxation in a fixed cell, 6 runs (12 atoms, 300 k-points): from 6 s (1 step) to 12 s (4 steps) on 16 vCPUs (AMD EPYC), summing to 59 s.", "r²SCAN single point with band energies, 3 runs (12 atoms, 72 k-points, bands at 58 k-points): 6 to 10 s each on 4 vCPUs (AMD EPYC), summing to 26 s.", "Together these used 17 vCPU-minutes."]}}